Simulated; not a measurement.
{"material": "amorphous Al₃₉Hf₂₅Sr₂₁Y₁₅ oxide", "nominal_atomic_percent": {"Al": 15.48, "Hf": 9.92, "O": 60.32, "Sr": 8.33, "Y": 5.95}, "how_its_cells_were_made": "The learned potential PET-MAD-S 1.6 cooled 6 melts of about 101 atoms (starting temperature 4100 to 4400 K) at 90 to 98 K/ps, with its pressure corrected to DFT's, to 45% of their starting temperature, and then to 300 K in a few ps. VASP, in r²SCAN+rVV10 without spin, then relaxed each glass's atoms and volume at 0 K. Springs kept the hot anions from pairing. So fast a quench leaves more disorder than a real glass has, and the composition may really crystallise or unmix.", "cell": "Number 1 of 6. One cell's values scatter about the glass's.", "atoms_in_the_cell": {"Al": 16, "Hf": 10, "O": 61, "Sr": 8, "Y": 6}, "structure": {"method": "A learned potential's quench, last relaxed in r²SCAN+rVV10 by our DFT code.", "cubic_cell_side_angstrom": 10.951, "positions_angstrom": {"Al": [[1.25, 9.55, 4.27], [8.1, 4.24, 4.33], [9.25, 4.06, 10.61], [5.33, 9.35, 2.03], [3.82, 10.22, 7.52], [9.83, 7.97, 8.55], [4.27, 10.29, 4.76], [8.87, 5.25, 7.47], [5.09, 1.28, 2.35], [9.0, 0.25, 8.64], [10.73, 2.91, 8.48], [7.73, 6.27, 9.7], [0.25, 7.55, 0.49], [8.85, 5.73, 2.08], [6.14, 6.54, 0.82], [5.8, 4.18, 2.79]], "Hf": [[0.86, 3.91, 5.77], [0.27, 4.17, 2.12], [2.07, 9.35, 1.61], [9.83, 6.66, 4.96], [3.41, 2.93, 7.99], [4.96, 5.9, 8.32], [3.75, 0.53, 10.3], [9.43, 9.62, 5.7], [9.83, 1.25, 3.73], [4.34, 4.02, 5.25]], "O": [[7.31, 5.15, 2.95], [9.77, 6.8, 7.25], [1.55, 4.35, 3.69], [7.62, 0.82, 7.72], [3.18, 6.5, 8.98], [4.72, 3.97, 9.28], [10.58, 6.05, 1.15], [6.22, 3.78, 4.57], [10.82, 3.32, 10.19], [2.62, 10.11, 5.29], [10.93, 10.76, 4.82], [3.65, 1.41, 1.35], [9.01, 7.24, 3.11], [9.25, 3.95, 1.4], [3.99, 9.49, 0.92], [4.5, 9.85, 9.15], [0.67, 5.85, 5.64], [4.52, 0.93, 3.98], [0.29, 2.26, 4.93], [7.81, 6.0, 0.54], [1.38, 3.36, 7.8], [5.17, 2.76, 6.86], [8.41, 10.83, 4.53], [4.03, 3.58, 3.16], [8.09, 2.88, 10.09], [10.47, 1.2, 8.49], [6.05, 2.69, 1.83], [8.5, 2.55, 4.33], [2.83, 2.35, 9.95], [8.29, 7.89, 9.35], [4.91, 9.09, 3.71], [8.32, 5.34, 5.7], [5.58, 1.46, 10.2], [5.28, 7.31, 7.01], [0.03, 8.4, 5.11], [2.06, 8.14, 3.33], [2.08, 4.52, 1.08], [2.03, 7.42, 0.68], [6.35, 8.01, 1.71], [2.39, 9.2, 7.68], [5.89, 6.71, 10.01], [8.65, 10.88, 10.3], [0.41, 2.21, 2.29], [0.01, 9.1, 1.23], [7.13, 5.18, 8.24], [5.1, 10.28, 6.32], [9.94, 3.83, 7.2], [9.29, 5.35, 9.4], [9.18, 0.69, 1.93], [3.3, 0.88, 8.0], [9.84, 4.9, 3.65], [5.0, 5.39, 1.56], [4.13, 5.91, 4.48], [2.72, 2.81, 5.65], [1.99, 10.42, 10.67], [8.26, 8.12, 5.54], [9.63, 9.68, 7.77], [0.26, 7.73, 9.66], [1.68, 10.77, 2.91], [6.18, 10.9, 1.87], [3.64, 4.88, 6.98]], "Sr": [[6.62, 9.1, 8.09], [2.66, 7.26, 6.13], [8.58, 9.25, 1.76], [1.23, 5.32, 9.76], [6.31, 7.18, 4.57], [1.15, 0.43, 6.89], [0.03, 0.84, 0.22], [6.68, 1.31, 5.45]], "Y": [[2.3, 1.98, 3.5], [2.75, 8.46, 9.67], [4.0, 3.49, 0.49], [7.55, 1.37, 0.63], [2.9, 5.98, 2.68], [6.57, 2.69, 8.63]]}}, "density": {"method": "The volume that VASP's r²SCAN+rVV10 gave after the learned potential's quench.", "known_error": "It was 4% from the measured density (root mean square) in 45 oxide glasses and dense films.", "g_per_cm3": 5.6}, "thermal_conductivity": {"method": "Calculated by the harmonic theory of Allen and Feldman, in r²SCAN+rVV10 without spin, by our plane-wave PAW DFT code. That relaxed the cell's atoms again at its volume, to 0.003 eV/Å, and found its force constants by perturbation theory, at 500 eV and Γ. They were interpolated to 4×4×4 wavevectors, with the long-ranged forces of the Born charges. A mode's diffusivity sums its couplings to the others by the heat flux, and we gave that sum's delta function a Gaussian's standard deviation of 1.2 meV, which is four spacings of the lower half of the modes. The modes have Bose–Einstein statistics, and the structure is frozen at every temperature. Anharmonicity, the long free paths of sound waves, any electrons' heat and a film's interfaces are left out.", "known_error": "It usually reads low, and it failed its check on films. For about 55 bulk oxide glasses at room temperature, it gave a median 0.8 of the measured value, and 0.65 to 1.1 for eight in ten. About a quarter of those were measured as diffusivities, which we multiplied by our own heat capacities. For 19 oxide and nitride films the median was 0.8 too, but that range was 0.5 to 1.6, and it predicted the changes between one laboratory's films no better than assuming none. In–Zn and In–Ga–Zn oxides read 0.45 to 0.75, and no oxide of Hf or Zr could be checked. Other temperatures are nearly unchecked, and the cold values can be much lower still, as Si₃N₄'s was at 100 K.", "at_300_k_w_per_m_k": 0.835, "along_x_y_and_z_at_300_k_w_per_m_k": [0.746, 0.881, 0.877], "by_temperature_w_per_m_k": {"100 K": 0.406, "150 K": 0.567, "200 K": 0.686, "250 K": 0.773, "300 K": 0.835, "400 K": 0.913, "500 K": 0.957, "600 K": 0.983}}, "dielectric_response": {"method": "Perturbation theory in r²SCAN+rVV10 by our DFT code, on a shifted 2×2×2 mesh, with the ions' part from the harmonic modes at Γ. One soft mode can dominate that part in a cell.", "known_error": "These weren't themselves checked against measurements. In 356 oxide cells both constants were a median 2% above those of a method in VASP, whose static constant erred by about 25% against measured oxides. That one was 1.6 to 1.8 times too high for five of nine films with much La or Zr, and only 0.4 to 0.6 of the four highest measured constants, those of Nb₂O₅, SrTa₂O₆, LaLuO₃ and a bismuth borate.", "electronic_dielectric_constant": 3.44, "static_dielectric_constant": 16.0, "mean_born_charges_e": {"Al": 2.73, "Hf": 4.45, "O": -2.15, "Sr": 2.57, "Y": 3.69}}, "run_times": ["r²SCAN+rVV10 relaxation, perturbation theory with a field and Allen–Feldman sums in our DFT code (101 atoms): 640 s on 16 vCPUs (AMD EPYC)."]}